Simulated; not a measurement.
{"formula": "BaCaB12", "space_group": "Fm-3m", "property": "Bader charges", "method": {"name": "r²SCAN, with Bader's analysis of the density", "program": "our DFT code", "known_error": "In our tests on over 100 crystals, our DFT code's and VASP's mean charges of an element differed by 0.01 e in the median, and by about 0.3 e at most, in perchlorates, where our DFT code's match a calculation with all the electrons."}, "notes": ["A Bader charge is not an oxidation state: in a salt it's usually smaller, and in an alloy it also counts how the atoms share the space.", "Our own script averages the atoms' charges, and gives any maximum of the density on a bond between two like atoms of a non-metal or metalloid to those atoms.", "Electrons between the atoms, as in an electride, count as an atom's unless the density has a maximum there."], "caution": "The crystal's structure or ground state is in some doubt; see the notes after the results.", "values": {"mean_charges_e": {"Ba": 1.43, "Ca": 1.59, "B": -0.25}, "mean_basin_volumes_Å3": {"Ba": 21.3, "Ca": 13.6, "B": 9.5}}, "structure": {"cell": {"a": 8.412}, "sites": [["Ba", "4a", 0, 0, 0], ["Ca", "4b", 0.5, 0.5, 0.5], ["B", "48g", 0.1019, 0.25, 0.25]], "relaxed_in": "r²SCAN", "starting_structure": "a calculated one from the Alexandria database"}, "ground_state": {"method": "r²SCAN", "program": "our DFT code", "energy_above_hull_meV_per_atom": 9, "magnetic_order": "none"}, "notes_on_the_results": {"notes": ["The remaining notes are on the crystal's structure and ground state.", "The ground state's bands, in r²SCAN, touch or overlap only slightly, and that functional can close a real gap."]}, "run_times": {"this_property": ["Our DFT code, r²SCAN single point with Bader charges (14 atoms, 9×9×9 k-mesh): 20 s on 4 vCPUs (AMD EPYC)."]}}